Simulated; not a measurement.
{"formula": "LaMgCuGa2", "space_group": "I-4m2", "property": "electric field gradients and quadrupole couplings", "method": {"name": "r²SCAN", "program": "dft", "known_error": "In our tests on 74 crystals, 83 quadrupole couplings of various elements lay typically 10% from the measured ones, and within 25% four times in five, though small ones can be far off."}, "notes": ["The gradients are for atoms at rest. Vzz is the tensor's principal value of largest size. A coupling is the size of eQVzz/h, for the isotope's tabulated quadrupole moment Q (Stone, IAEA, INDC(NDS)-0833, 2021)."], "caution": "Some of these results are doubtful; see the notes after them.", "values": {"sites": {"La": {"Vzz_1e21_V_per_m2": 9.18, "asymmetry": 0.0, "isotope": "139La", "quadrupole_coupling_size_MHz": 45.7, "highest_NQR_line_MHz": 9.8}, "Mg": {"Vzz_1e21_V_per_m2": -0.67, "asymmetry": 0.0, "isotope": "25Mg", "quadrupole_coupling_size_MHz": 3.22, "highest_NQR_line_MHz": 0.965}, "Cu": {"Vzz_1e21_V_per_m2": -0.76, "asymmetry": 0.0, "Vzz_axis": "along c", "isotope": "63Cu", "quadrupole_coupling_size_MHz": 4.06, "highest_NQR_line_MHz": 2.03}, "Ga": {"Vzz_1e21_V_per_m2": 2.46, "asymmetry": 1.0, "isotope": "69Ga", "quadrupole_coupling_size_MHz": 10.2, "highest_NQR_line_MHz": 5.86}}}, "structure": {"cell": {"a": 4.321, "c": 10.948}, "sites": [["La", "2a", 0, 0, 0], ["Mg", "2c", 0, 0.5, 0.25], ["Cu", "2d", 0, 0.5, 0.75], ["Ga", "4e", 0, 0, 0.3861]], "relaxed_in": "r²SCAN", "starting_structure": "a calculated one from the Open Quantum Materials Database"}, "ground_state": {"method": "r²SCAN", "program": "dft", "energy_above_hull_meV_per_atom": 78, "magnetic_order": "none"}, "notes_on_the_results": {"notes": ["By Löwdin's projections, Cu's d orbitals hold 9.72 electrons, and dxy + dx²−y² − (dxz + dyz)/2 − dz² is +0.02, with z along the axis of Vzz. These counts move charge from anions to cations, so they compare only between sites with like neighbours, and to about 0.03 electron. A positive imbalance makes Vzz more positive, but uneven p orbitals, which aren't counted, often outweigh it.", "At La, Mg and Ga, a coarser mesh of k-points may change the gradient by up to a quarter, or by 0.04 × 10²¹ V/m² where it is small.", "Where the asymmetry is near 1, Vzz's sign and axis say little."]}, "run_times": {"this_property": ["r²SCAN single point with electric field gradients, 2 runs (5 atoms): 26 s (1,944 k-points) and 52 s (4,000 k-points) on 4 vCPUs (AMD EPYC).", "r²SCAN single point (5 atoms, 864 k-points): 22 s on 4 vCPUs (AMD EPYC).", "Together these used 6.7 vCPU-minutes."]}}